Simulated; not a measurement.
{"formula": "SnVSe4", "space_group": "C2/m", "property": "relaxed structure and formation energy", "method": {"name": "r²SCAN+rVV10", "program": "dft", "known_error": "On layered crystals in our tests, it missed measured formation enthalpies by 0.08 eV per atom and volumes by 1.9% on average. Its competing phases and elements may have used any of our builds. Put on one zero, their energies agreed within 0.13 meV per atom in nine of ten, but about one magnetic run in fifty ended in another state."}, "notes": ["A learned potential took the relaxation's first steps, and DFT finished it. No distortion of lower symmetry was looked for, except any that an order of spins or orbitals brings, so the crystal may be unstable against one.", "The values with spin–orbit coupling rest on a further run, with no atom moved and the spins started along c. All the others leave it out.", "The hull is built from a list of measured and predicted phases of these elements, in the same method. Most of those were relaxed by a learned potential and then loosely by DFT, which in a few left the potential's cell as it was.", "In our tests the cohesive energies of 22 transition metals missed by 0.4 eV per atom on average, and a compound carries its elements' errors in proportion.", "The states at the Fermi level are averaged over about 0.1 eV.", "A label such as Se1 counts that element's sites, in the structure's order.", "The formation energy is relative to grey Sn, bcc V and trigonal Se.", "Our list of phases has no other structure of this formula, so none was compared.", "Without a U, r²SCAN+rVV10 can turn an insulating sulfide or selenide with moments into a metal, as r²SCAN did GaV₄S₈ in our tests, though most such metals had no gap in HSE06 either.", "r²SCAN+rVV10 can give a metal moments that are too large, or that the real one lacks, and can choose the wrong order."], "structure": {"cell": {"a": 13.372, "b": 3.604, "c": 6.596, "beta": 118.59}, "sites": [["Sn", "2a", 0, 0, 0], ["V", "2d", 0, 0.5, 0.5], ["Se", "4i", 0.1256, 0, 0.7763], ["Se", "4i", 0.3692, 0, 0.6818]], "relaxed_in": "r²SCAN+rVV10", "before_relaxation": {"source": "a calculated one from the Alexandria database", "space_group": "C2/m", "cell": {"a": 14.712, "b": 3.544, "c": 6.69, "beta": 115.64}, "sites": [["Sn", "2a", 0, 0, 0], ["V", "2d", 0, 0.5, 0.5], ["Se", "4i", 0.1135, 0, 0.7628], ["Se", "4i", 0.3816, 0, 0.6802]]}}, "values": {"formation_energy_eV_per_atom": -0.573, "energy_above_hull_meV_per_atom": 77, "cohesive_energy_eV_per_atom": 3.77, "band_gap_eV": 0.0, "states_at_fermi_level_per_eV_per_atom": 0.57, "unenhanced_sommerfeld_coefficient_mJ_per_K2_per_mol_of_atoms": 1.34, "density_g_per_cm3": 5.78, "volume_Å3_per_atom": 23.26, "magnetic_order": "antiferromagnetic", "kind_of_order_is_decided_in_this_method": true, "net_moment_μB_per_formula_unit": 0.0, "formation_energy_with_spin_orbit_eV_per_atom": -0.572, "band_gap_with_spin_orbit_eV": 0.0, "states_at_fermi_level_with_spin_orbit_per_eV_per_atom": 0.6, "dimensions_of_bonding": 2, "is_polar": false, "nearest_neighbours_Å": {"V–Se": 2.54, "Sn–Se": 2.68}, "neighbours": {"Sn": "6 Se (4 at 2.68 and 2 at 2.72 Å) [SnSe₆ octahedron, angles 84 to 96°]", "V": "6 Se (4 at 2.54 and 2 at 2.55 Å) [VSe₆ octahedron]", "Se1": "2 V at 2.54 Å and 1 Sn at 2.72 Å", "Se2": "1 V at 2.55 Å and 2 Sn at 2.68 Å"}, "shortest_distances_of_other_pairs_Å": {"Sn–Sn": 3.6, "V–V": 3.6, "Sn–V": 3.76}, "lowest_mixture_of_other_formulas": [{"formula": "SnSe2", "space_group": "P-3m1", "share_of_atoms": 0.5, "formation_energy_eV_per_atom": -0.443, "structure_is_from": "the Materials Project"}, {"formula": "V5Se8", "space_group": "C2/m", "share_of_atoms": 0.374, "formation_energy_eV_per_atom": -0.987, "structure_is_from": "the Materials Project"}, {"formula": "V2Se9", "space_group": "C2/c", "share_of_atoms": 0.126, "formation_energy_eV_per_atom": -0.471, "structure_is_from": "the Materials Project"}], "energy_above_that_mixture_meV_per_atom": 77}, "notes_on_the_results": {"notes": ["Through its 6 Se, Sn shares edges with 2 Sn and 4 V. Through its 6 Se, V shares edges with 4 Sn and 2 V.", "The strongest bonds, judged by their lengths, form layers, and the shortest contact between those is Se–Se at 3.44 Å."]}, "run_times": {"relaxation_and_ground_state": ["The learned potential PET-OMat, first guess at the structure, which DFT may not use (6 atoms): 8 s on 4 vCPUs (Intel Xeon).", "r²SCAN+rVV10 single point, 3 runs (6 atoms): from 11 s (240 k-points, light settings) to 16 s (192 k-points, spin-polarised, light settings) on 4 vCPUs (AMD EPYC), summing to 40 s.", "r²SCAN+rVV10 single point, 17 runs (spin-polarised, light settings): from 7 s (6 atoms, 240 k-points) to 35 s (24 atoms, 72 k-points) on 16 vCPUs (AMD EPYC), summing to 3.8 min.", "r²SCAN+rVV10 relaxation, 9 runs (spin-polarised): from 20 s (6 atoms, 288 k-points, 5 steps) to 1.7 min (12 atoms, 384 k-points, 4 steps) on 16 vCPUs (AMD EPYC), summing to 7.8 min.", "r²SCAN+rVV10 single point with band energies (12 atoms, 384 k-points, bands at 225 k-points, spin-polarised): 59 s on 16 vCPUs (AMD EPYC).", "r²SCAN+rVV10 single point with density of states (12 atoms, 100 k-points, 800-point k-mesh for the density of states, spin-polarised): 35 s on 16 vCPUs (AMD EPYC).", "r²SCAN+rVV10+SOC single point with density of states (12 atoms, 100 k-points, 800-point k-mesh for the density of states): 2.0 min on 16 vCPUs (AMD EPYC).", "Together these used 4.1 vCPU-hours."]}}